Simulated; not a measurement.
{"formula": "Ca3Cu2V3O12", "space_group": "I4_1/acd", "property": "relaxed structure and formation energy", "method": {"name": "r²SCAN+U (U = 3 eV on Cu and 1 eV on V)", "program": "dft", "known_error": "On oxides, oxysalts and halides of mono- and divalent Cu in our tests, each left out of the fit of its elements' energies, it missed measured formation enthalpies by 0.02 eV per atom on average. Its competing phases and elements may have used any of our builds. Put on one zero, their energies agreed within 0.13 meV per atom in nine of ten, but about one magnetic run in fifty ended in another state."}, "notes": ["A learned potential took the relaxation's first steps, and DFT finished it. No distortion of lower symmetry was looked for, except any that an order of spins or orbitals brings, so the crystal may be unstable against one.", "The hull is built from a list of measured and predicted phases of these elements, in the same method. Most of those were relaxed by a learned potential and then loosely by DFT, which in a few left the potential's cell as it was.", "The energies of the metals with a U, and of O₂, F₂ and Cl₂, each have a shift that is fitted to measured formation enthalpies.", "The states at the Fermi level are averaged over about 0.1 eV.", "A label such as Ca1 counts that element's sites, in the structure's order.", "The formation energy is relative to fcc Ca, Cu's fitted energy, V's fitted energy and O₂'s fitted energy.", "r²SCAN+U can choose the wrong magnetic order, or give one to a crystal that really has none.", "With a U, an order of the d orbitals can distort a crystal far more than it really does."], "caution": "Some of these results are doubtful; see the notes after them.", "structure": {"origin_choice": 2, "cell": {"a": 12.34, "c": 12.602}, "sites": [["Ca", "8b", 0, 0.25, 0.125], ["Ca", "16e", 0.1249, 0, 0.25], ["Cu", "16c", 0, 0, 0], ["V", "8a", 0, 0.25, 0.375], ["V", "16e", 0.3746, 0, 0.25], ["O", "32g", 0.0374, 0.059, 0.6621], ["O", "32g", 0.051, 0.1535, 0.9611], ["O", "32g", 0.1579, 0.0367, 0.4432]], "relaxed_in": "r²SCAN+U (U = 3 eV on Cu and 1 eV on V)", "before_relaxation": {"source": "a calculated one from the Materials Project", "space_group": "Ia-3d", "cell": {"a": 12.564}, "sites": [["Ca", "24c", 0.125, 0, 0.25], ["Cu", "16a", 0, 0, 0], ["V", "24d", 0.375, 0, 0.25], ["O", "96h", 0.0362, 0.055, 0.6569]]}}, "values": {"formation_energy_eV_per_atom": -2.522, "energy_above_hull_meV_per_atom": 16, "band_gap_eV": 0.0, "states_at_fermi_level_per_eV_per_atom": 0.23, "unenhanced_sommerfeld_coefficient_mJ_per_K2_per_mol_of_atoms": 0.53, "density_g_per_cm3": 4.1, "volume_Å3_per_atom": 11.99, "magnetic_order": "ferromagnetic", "kind_of_order_is_decided_in_this_method": false, "net_moment_μB_per_formula_unit": 1.0, "dimensions_of_bonding": 3, "is_polar": false, "nearest_neighbours_Å": {"V–O": 1.71, "Cu–O": 2.06, "Ca–O": 2.4}, "neighbours": {"Ca1 and Ca2": "8 O at 2.40 to 2.53 Å", "Cu": "6 O (2 at 2.06, 2 at 2.13 and 2 at 2.22 Å) [CuO₆ octahedron]", "V1 and V2": "4 O at 1.71 to 1.73 Å [VO₄ tetrahedron, angles 101 to 114°]", "O1, O2 and O3": "1 V at 1.71 to 1.73 Å, 1 Cu at 2.06 to 2.22 Å and 2 Ca at 2.40 to 2.53 Å"}, "shortest_distances_of_other_pairs_Å": {"Ca–V": 3.08, "Cu–V": 3.45, "Ca–Cu": 3.45, "Ca–Ca": 3.79, "V–V": 3.79}, "lowest_mixture_of_other_formulas": [{"formula": "Ca2V2O7", "space_group": "P-1", "share_of_atoms": 0.825, "formation_energy_eV_per_atom": -2.925, "structure_is_from": "the Materials Project"}, {"formula": "CuO", "space_group": "C2/c", "share_of_atoms": 0.1, "formation_energy_eV_per_atom": -0.813, "structure_is_from": "the Materials Project"}, {"formula": "Cu2O", "space_group": "Pn-3m", "share_of_atoms": 0.075, "formation_energy_eV_per_atom": -0.575, "structure_is_from": "the Materials Project"}], "energy_above_that_mixture_meV_per_atom": 16}, "notes_on_the_results": {"notes": ["The crystal's relaxation began in space group Ia-3d with 80 atoms in the primitive cell, and didn't keep that symmetry.", "Through its 8 O, each Ca shares edges with 4 Ca, 4 Cu and 2 V, and corners with 4 V. Through its 6 O, Cu shares edges with 6 Ca, and corners with 6 V. Through its 4 O, each V shares edges with 2 Ca, and corners with 4 Ca and 4 Cu.", "No other structure of this formula was found to lie lower.", "The magnetic order is undecided, since the lowest states are too close to rank with confidence.", "Occupations of the d shells' natural orbitals, out of 1 for each spin, with U = 3 eV on Cu and 1 eV on V: Cu, majority 1.00 × 2, 0.99, 0.98 × 2 and minority 1.00, 0.99 × 2, 0.98, 0.58; V2, majority 0.36, 0.35, 0.33, 0.31, 0.30 and minority 0.36, 0.35, 0.33, 0.30, 0.29; V1, majority 0.36, 0.35 × 2, 0.33, 0.30 and minority 0.35 × 2, 0.33, 0.29, 0.27.", "The electrons with a U may settle in several states, and this is the lowest that a search found in this cell. The orbitals with a U have less symmetry than the starting structure, and the atoms were free to follow.", "Any gap is under 0.05 eV. Its Fermi level lies about 0.2 eV above a gap of about 0.8 eV, with 4 electrons between them for every 80 atoms, and about 0.3 eV below a gap of about 1.0 eV, with 4 holes between them for every 80 atoms.", "The crystal comes out as a metal with its U, which suits insulators: a U favours moments, and an order of charges or orbitals that would open a gap can be missed."]}, "run_times": {"relaxation_and_ground_state": ["The learned potential PET-OMat, first guess at the structure, which DFT may not use (80 atoms): 9 s on 4 vCPUs (AMD EPYC).", "r²SCAN+U single point (80 atoms, 3×3×3 k-mesh, spin-polarised): 2.7 min on 16 vCPUs (Intel Xeon).", "r²SCAN+U search for the lowest filling of the orbitals (80 atoms, 2×2×2 k-mesh, spin-polarised, light settings): 49 min on 32 vCPUs (Intel Xeon).", "r²SCAN+U search for the lowest filling of the orbitals (80 atoms, 4 k-points, spin-polarised, light settings): 7.7 min on 16 vCPUs (AMD EPYC).", "r²SCAN+U search for the lowest filling of the orbitals (80 atoms, 4 k-points, spin-polarised, light settings): 3.6 min on 4 vCPUs (Intel Xeon).", "r²SCAN+U single point, 28 runs: from 12 s (80 atoms, 2×2×2 k-mesh, spin-polarised, light settings) to 10 min (160 atoms, 16 k-points, spin-polarised, light settings) on 16 vCPUs, summing to 45 min.", "r²SCAN+U relaxation, 4 runs (80 atoms, spin-polarised): from 1.9 min (4×4×4 k-mesh, 8 steps) to 4.6 min (45 k-points, 7 steps) on 16 vCPUs, summing to 11 min.", "r²SCAN+U single point with band energies, 2 runs (80 atoms, 96 k-points, spin-polarised): 99 s (bands at 3 k-points) and 3.2 min (bands at 35 k-points) on 16 vCPUs (Intel Xeon).", "Together these used 46 vCPU-hours."]}}